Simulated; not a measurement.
{"formula": "Y3SnN2", "space_group": "P6_3/mmc", "property": "Mössbauer parameters", "of": {"nucleus": "119Sn"}, "method": {"name": "r²SCAN", "program": "dft", "known_error": "In our tests its isomer shifts missed 27 measured ones by 0.12 mm/s on average, and its splittings were typically a quarter off, and too large for tin(II)."}, "notes": ["The parameters are for atoms at rest. Velocities are for the γ ray of 23.87 keV. The splitting has the sign of eQVzz, for the excited level's tabulated quadrupole moment Q of −132 mb (Stone, IAEA, INDC(NDS)-0833, 2021).", "The isomer shift is against CaSnO₃ or SnO₂, from the density at the nucleus by a straight line that is fitted to the measured shifts of 27 sites. How well it ranks similar crystals hasn't been tested.", "Spin–orbit coupling is left out, which can move the gradients at and beside Sn. In our tests it moved some heavy elements' by next to nothing, and Bi's in Bi₂Se₃ by over half."], "structure": {"cell": {"a": 3.516, "c": 20.919}, "sites": [["Y", "2a", 0, 0, 0], ["Y", "4f", "1/3", "2/3", 0.1291], ["Sn", "2b", 0, 0, 0.25], ["N", "4f", "1/3", "2/3", 0.5695]], "relaxed_in": "r²SCAN", "starting_structure": "a calculated one from the Open Quantum Materials Database"}, "values": {"sites": {"Sn": {"isomer_shift_mm_per_s": 2.19, "quadrupole_splitting_mm_per_s": 2.92, "Vzz_1e21_V_per_m2": -35.2, "asymmetry": 0, "Vzz_axis": "along c"}}}, "ground_state": {"method": "r²SCAN", "program": "dft", "energy_above_hull_meV_per_atom": 51, "magnetic_order": "none"}, "notes_on_the_results": {"notes": ["By Löwdin's projections, Sn's valence shell holds 1.47 s and 2.89 p electrons, of which the p orbital along the axis of Vzz holds 1.27 electrons, and the two across it 0.81 each on average. These counts move charge from anions to cations, so they compare only between sites with like neighbours, and to about 0.03 electron. In our tests such counts followed large changes of a gradient, but not always those of about 10%. In a few test crystals an s electron was worth about +3.6 mm/s of shift, and a p electron −0.4."]}, "run_times": {"this_property": ["r²SCAN single point with electric field gradients (12 atoms, 972 k-points): 7 s on 16 vCPUs (AMD EPYC).", "r²SCAN single point with electric field gradients (12 atoms, 588 k-points): 16 s on 4 vCPUs (AMD EPYC).", "r²SCAN single point (12 atoms, 588 k-points): 20 s on 4 vCPUs (AMD EPYC).", "Together these used 4.3 vCPU-minutes."]}}